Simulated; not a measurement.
{"formula": "MnGe(BO3)2", "space_group": "R-3", "property": "band gap", "method": {"name": "HSE06, without phonons or spin–orbit coupling", "program": "dft", "known_error": "We have no test on such salts of divalent manganese, and in our tests on ten ionic halides without moments, to which it gave 4 to 6 eV, HSE06 was 1.1 to 2.6 eV narrower than the measured band gap."}, "notes": ["Whether the gap is direct is judged in the zone of the magnetic cell, which is twice as large as the crystal's primitive cell and folds its bands.", "Excitations within a partly filled d shell can absorb light far below this gap.", "The remaining notes are on the crystal's structure and ground state.", "r²SCAN+U can choose the wrong magnetic order, or give one to a crystal that really has none."], "values": {"band_gap_eV": 5.08, "gap_type": "direct", "least_direct_gap_eV": 5.08, "sizes_of_the_largest_moments_within_atomic_spheres_μB": {"Mn": 4.34}}, "structure": {"cell": {"a": 4.635, "c": 14.838}, "sites": [["Mn", "3a", 0, 0, 0], ["Ge", "3b", 0, 0, 0.5], ["B", "6c", 0, 0, 0.2387], ["O", "18f", 0.0218, 0.3873, 0.9081]], "relaxed_in": "r²SCAN+U (U = 1.7 eV on Mn)", "starting_structure": "a calculated one from the Open Quantum Materials Database"}, "ground_state": {"method": "r²SCAN+U", "program": "dft", "energy_above_hull_meV_per_atom": 0, "band_gap_eV": 4.0, "magnetic_order": "antiferromagnetic"}, "run_times": {"this_property": ["HSE06 single point with band energies (20 atoms, 36 k-points, bands at 7 k-points, spin-polarised): 36 s on 16 vCPUs (AMD EPYC)."]}}